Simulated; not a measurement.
{"formula": "CdS", "space_group": "P6_3mc", "property": "lattice thermal conductivity", "of": {"temperature_K": 300}, "method": {"name": "the phonons' Boltzmann equation with three-phonon, four-phonon and isotope scattering, and wave-like tunnelling between branches, on forces from r²SCAN+rVV10", "program": "The DFT code, phono3py 4.13 and FourPhonon 1.3, with our own scripts for the force constants", "known_error": "In our test of r²SCAN near 300 K on 44 crystals that are bonded in three dimensions, it lay typically 13% above single crystals' measured values and 50% above polycrystals', and one in ten was off by a factor of 2."}, "notes": ["The conductivity is a mean over directions, for the perfect lattice as it is at 0 K, whether or not that survives to this temperature.", "The force constants were fitted to the forces in 108 randomly displaced supercells, with Born charges found by perturbation theory with r²SCAN.", "The strongest bonds set the cubic forces' share, which says little of a loosely held atom.", "The carriers' medians are weighted by the heat that each mode carries, and that of the free path needn't be the product of the other two. These medians follow whichever modes still carry the heat, so more scattering can raise them.", "Branches are counted from the lowest at each wavevector.", "The phonons' mesh has 3,971 wavevectors, and a listed mode's share of the heat is that of all its equivalent wavevectors together. The modes nearest Γ also stand for the longer waves that the mesh misses, so their shares, and those of the lowest frequencies, depend on the mesh. The four-phonon rates are sampled at random, so the lifetime and share of a mode that is scattered mostly that way can be far off.", "The grains' walls are taken to scatter every phonon.", "Wavevectors q are in the reciprocal axes of the conventional cell.", "The remaining notes are on the crystal's structure and ground state.", "The gap in r²SCAN+rVV10 is typically 20 to 30% too narrow, by our tests."], "structure": {"cell": {"a": 4.146, "c": 6.731}, "sites": [["Cd", "2b", "1/3", "2/3", 0], ["S", "2b", "1/3", "2/3", 0.3773]], "relaxed_in": "r²SCAN+rVV10", "starting_structure": "a measured one from the Crystallography Open Database"}, "values": {"conductivity_W_per_m_K": 11, "conductivity_by_axis_W_per_m_K": {"a": 10, "b": 10, "c": 11}, "isotopically_pure_conductivity_W_per_m_K": 11, "conductivity_in_100_nm_grains_W_per_m_K": 5.5, "lattice_thermal_diffusivity_mm2_per_s": 6.9, "isochoric_heat_capacity_MJ_per_m3_K": 1.53, "heat_carriers": {"median_free_path_nm": 88, "median_speed_km_per_s": 1.7, "median_lifetime_ps": 41, "percent_of_heat_capacity_that_carries_half_the_heat": 2.1}, "frequency_below_which_heat_is_carried_cm-1": {"50%": 40, "90%": 78}, "percent_of_heat_by_frequency_cm-1": {"0 to 20": 13, "20 to 40": 37, "40 to 60": 29, "60 to 80": 11, "80 to 100": 2, "100 to 120": 2, "120 to 140": 3, "over 140": 2}, "percent_of_heat_by_branch": {"1": 23, "2": 27, "3": 21, "4": 10, "5": 14, "6": 2, "7 to 12": 2}, "modes_that_carry_the_most_heat": [{"branch": 3, "at": "q = (1/19, 0, 0)", "equivalent_wavevectors": 6, "frequency_cm-1": 20, "speed_km_per_s": 4.1, "lifetime_ps": 300, "percent_of_heat": 5.5}, {"branch": 3, "at": "q = (1/19, 0, 1/11)", "equivalent_wavevectors": 12, "frequency_cm-1": 28, "speed_km_per_s": 4.1, "lifetime_ps": 140, "percent_of_heat": 4.4}, {"branch": 2, "at": "q = (1/19, 0, 1/11)", "equivalent_wavevectors": 12, "frequency_cm-1": 13, "speed_km_per_s": 2.5, "lifetime_ps": 210, "percent_of_heat": 2.4}, {"branch": 3, "at": "q = (0, 0, 1/11)", "equivalent_wavevectors": 2, "frequency_cm-1": 21, "speed_km_per_s": 4.7, "lifetime_ps": 240, "percent_of_heat": 1.9}, {"branch": 1, "at": "q = (1/19, 0, 0)", "equivalent_wavevectors": 6, "frequency_cm-1": 8, "speed_km_per_s": 1.7, "lifetime_ps": 530, "percent_of_heat": 1.6}, {"branch": 1, "at": "q = (1/19, 0, 1/11)", "equivalent_wavevectors": 12, "frequency_cm-1": 11, "speed_km_per_s": 1.7, "lifetime_ps": 280, "percent_of_heat": 1.5}, {"branch": 3, "at": "q = (1/19, 1/19, 0)", "equivalent_wavevectors": 6, "frequency_cm-1": 35, "speed_km_per_s": 3.9, "lifetime_ps": 100, "percent_of_heat": 1.3}, {"branch": 2, "at": "q = (1/19, 0, 0)", "equivalent_wavevectors": 6, "frequency_cm-1": 9, "speed_km_per_s": 1.8, "lifetime_ps": 340, "percent_of_heat": 1.2}], "heat_capacity_weighted_anharmonic_linewidth_percent_of_frequency": 0.9, "cubic_forces_at_classical_thermal_displacements_percent_of_harmonic": 23, "four_phonon_percent_of_heat_carrying_phonons_scattering": 39, "tunnelling_percent_of_conductivity": 0}, "measured": ["Measured: thermal conductivity 20 W/(m K) (283 K, handbook value).", "Measured: thermal conductivity 14 W/(m K) (greenockite, in the basal plane).", "Measured: thermal conductivity 16 W/(m K) (greenockite, along c).", "Measured: thermal conductivity 20 W/(m K) (along c, 300 K).", "Measured: thermal conductivity 0.2 W/(cm K) (wurtzite, along c)."], "ground_state": {"method": "r²SCAN+rVV10", "program": "dft", "energy_above_hull_meV_per_atom": 0, "magnetic_order": "none"}, "notes_on_the_results": {"notes": ["The conductivity would be 86% higher without four-phonon scattering, and 3% lower in the relaxation-time approximation. The rise without four-phonon scattering is more than those collisions' share suggests, partly since it rests on modes with little other scattering, which are sampled coarsely.", "Our own correction for the longest sound waves, which phono3py's mesh samples poorly, gives 8% of the conductivity.", "A separate calculation of its harmonic spectrum, by frozen waves, found no imaginary mode at its own wavevectors."]}, "run_times": {"this_property": ["Drawing of randomly displaced supercells: 1 s on 4 vCPUs (Intel Xeon).", "r²SCAN+rVV10 single point, 48 runs: from 13 s (24 atoms, 18 k-points) to 56 s (32 atoms, 24 k-points) on 16 vCPUs, summing to 19 min.", "r²SCAN+rVV10 single point, 64 runs: from 37 s (16 atoms, 12 k-points) to 1.9 min (28 atoms, 2×2×2 k-mesh) on 4 vCPUs, summing to 65 min.", "r²SCAN DFPT permittivity and Born charges with their ground state (4 atoms, 196 k-points, 600-point k-mesh for the field's response in a reduced basis): 86 s on 4 vCPUs (Intel Xeon).", "phono3py and FourPhonon, phonon Boltzmann transport with three-phonon scattering and randomly sampled four-phonon processes, after a fit of force constants to given forces (4 atoms, 3,971 three-phonon q-points): 3.4 min on 16 vCPUs (AMD EPYC).", "Together these used 10 vCPU-hours."]}}